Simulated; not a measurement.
{"formula": "Ni6SnAs", "space_group": "P4/mmm", "property": "optical response and colour of a metal", "method": {"name": "r²SCAN", "program": "dft", "known_error": "In our tests on 21 metals, its reflectance near 633 nm missed the measured one by 4 percentage points in the median, but by 19 to 28 in copper, TiN and AuAl₂, and in an earlier test by 38 in VN."}, "notes": ["The spectrum is that of independent particles, without local fields or spin–orbit coupling. The free electrons' damping isn't calculated, but taken as 0.1 eV. The transitions between bands are smeared by 0.1 eV, and their lifetimes, which would smooth peaks and dips, are left out.", "A reflectance is a flat surface's at normal incidence, and the colour is that of its mirror reflection in daylight. They and ε are means over polarisations. The film is free-standing and has that mean ε, and the sunlight is AM1.5G. The sphere is far smaller than the wavelength, and a value for a range is a mean over photon energy.", "The lowest plasmon is taken as the first energy at which ε₁ rises through zero with an ε₂ under 2, or under 5 if that zero is sharp. The strongest peak of energy loss can lie far higher. Over 8 eV ε₁ often grazes zero, so the plasmon can be many eV wide, and another zero could have counted. Its energy hasn't been tested against measurement."], "structure": {"cell": {"a": 3.624, "c": 7.217}, "sites": [["Ni", "1a", 0, 0, 0], ["Ni", "1b", 0, 0, 0.5], ["Ni", "4i", 0, 0.5, 0.2634], ["Sn", "1c", 0.5, 0.5, 0], ["As", "1d", 0.5, 0.5, 0.5]], "relaxed_in": "r²SCAN", "starting_structure": "a calculated one from the Alexandria database"}, "values": {"unscreened_plasma_energy_of_free_electrons_eV": 2.92, "least_unscreened_plasma_energy_over_polarisations_eV": 2.59, "polarisation_of_plasmon_and_onset": "across c", "lowest_plasmon_eV": 17.61, "interband_onset_eV": null, "reflectance_percent": {"450 nm": 51, "550 nm": 62, "633 nm": 68, "650 nm": 69}, "permittivity_at_633_nm": {"ε1": -13, "ε2": 22}, "interband_ε2": {"0.5 eV": 31, "0.75 eV": 43, "1 eV": 50, "1.25 eV": 60, "1.5 eV": 52, "2 eV": 20, "3 eV": 9.5, "5 eV": 8.7}, "plasmonic_quality_−ε1/ε2_at_633_nm": 0.58, "colour_CIELAB": {"L*": 83, "a*": 1, "b*": 10, "C*": 10}, "sunlight_absorbed_by_an_opaque_piece_percent": 37, "daylight_through_a_10_nm_film_percent": 25, "width_of_hyperbolic_range_eV": 0.0, "absorption_of_a_small_sphere_in_water_um2_per_um3": {"400 to 700 nm": 19, "700 to 1350 nm": 2.7}, "mean_interband_ε2_from_800_to_2500_nm": 49}, "ground_state": {"method": "r²SCAN", "program": "dft", "energy_above_hull_meV_per_atom": 44, "magnetic_order": "none"}, "notes_on_the_results": {"notes": ["The free electrons' plasma energy is 2.92 eV (3.1 across c and 2.6 along c). The plasmon is given for light polarised across c, where the crystal conducts best. That polarisation's ε₁ first rises through zero at 0.44 eV, but with an ε₂ of 39 that is too damped to count as a plasmon. The lowest zero that is sharp, or has little loss, is the plasmon at 17.61 eV.", "Up to 8 eV, the mean ε₂ of the transitions between bands has local peaks of 62 at 1.3 eV and 12 at 4.0 eV. For light polarised across c, the ε₂ of the transitions between bands is already over 1 at 0.3 eV, the lowest energy that is looked at, so no onset is given. A clear window, in which it stays under 1 just above the plasmon, is looked for only where the plasmon lies under 5 eV.", "Between 0.5 and 5 eV, a small sphere of it in water absorbs with its most prominent peak at 3.56 eV, where its cross-section for each volume is 36 μm² per μm³ and ε is 0.49 + 8.5i for the polarisation that absorbs most. By 5 eV that cross-section has risen further, to 51. The sphere's plasmon needs ε₁ near −3.5 and a small ε₂.", "From 4.14 eV to 4.32 eV, ε₁ is negative for one polarisation and positive for another, and that is the widest of several such stretches. But to count as hyperbolic it has to be larger in size than ε₂ in both, and no such range is 0.05 eV wide. Within that stretch it comes nearest at 4.24 eV, where ε is 0.49 + 9.7i across c and −0.23 + 9.7i along c."]}, "run_times": {"this_property": ["r²SCAN single point with independent-particle optics (8 atoms, 576 k-points, 134 bands, k·p interpolation between the k-points): 98 s on 4 vCPUs (AMD EPYC)."]}}